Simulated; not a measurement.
{"formula": "Mo3Co2N", "space_group": "P4_132", "property": "surface energy and work function", "of": {"face": "(1 1 0)", "terminations": ["2 Co (out of Co2N), with 2 Co at 0.67 Å beneath it as cut", "N (out of Co2N), with 2 Mo at 0.36 Å beneath it as cut"]}, "method": {"name": "r²SCAN on a slab", "program": "dft", "known_error": "In our r²SCAN tests on four faces of Fe and Ni, work functions were 0.25 to 1.0 eV too low, and Fe's mean surface energy matched measurement; other magnets' are untested."}, "notes": ["The slab was started in the crystal's magnetic order, and no other was tried at the face.", "The surface stress is rough: in our test on one face of a metal, it went from 0.8 to 1.9 N/m with the mesh and the thickness.", "The moments are sizes, for each element's outermost atoms, however deep those lie. Each is within a sphere whose radius is about 0.4 of its atom's shortest bond, so a change in that bond at the face changes the value by that alone.", "The cut shares one plane's atoms unevenly between the two sides, and a face that ends in a whole plane can have very different values.", "The cut breaks 38.5 Mo–Co (2.70 to 2.83 Å), 16.1 Mo–Mo (2.78 to 2.80 Å), 6.4 Mo–N (2.08 Å) and 3.2 Co–Co (2.45 Å) bonds per nm², for the two new faces together.", "The slab's two sides differ, so its energy and stress are their means, and any pair of numbers is in the order of the terminations.", "The slab is bare and stoichiometric. A learned potential (PET-OMat) chose its cut and starting positions, from which r²SCAN relaxed it, with its middle held. A reconstruction may have been missed, and no other thickness was tried.", "The remaining notes are on the crystal's structure and ground state.", "r²SCAN can give a metal moments that are too large, or that the real one lacks, and can choose the wrong order.", "r²SCAN puts the magnetic metals Cr, Fe and Co too low in energy beside many of their compounds, so this crystal's energy above the hull may be too high."], "structure": {"cell": {"a": 6.636}, "sites": [["Mo", "12d", 0.125, 0.2028, 0.4528], ["Co", "8c", 0.071, 0.071, 0.071], ["N", "4a", 0.375, 0.375, 0.375]], "relaxed_in": "r²SCAN", "starting_structure": "a measured one from the Crystallography Open Database", "slab": {"atoms": 72, "thickness_A": 14.1, "surface_cell": {"a": 6.64, "b": 9.39, "gamma": 90.0}}}, "values": {"mean_surface_energy_J_per_m2": 2.7, "work_function_eV": [4.36, 3.82], "mean_tensile_surface_stress_averaged_over_directions_N_per_m": 1.9, "outer_atoms_move_out_from_slab_middle_A": [{"Co": -0.25}, {"N": 0.09}], "moment_within_spheres_of_topmost_atoms_μB": [{"Co": 1.88}, {"Co": 1.63}], "their_moment_within_spheres_in_the_crystal_μB": [{"Co": 1.65}, {"Co": 1.65}]}, "ground_state": {"method": "r²SCAN", "program": "dft", "energy_above_hull_meV_per_atom": 35, "magnetic_order": "ferromagnetic"}, "notes_on_the_results": {"notes": ["Another cut of this face gives 2.9 J/m², as the mean of its two sides.", "Another cut of this face gives 2.88 J/m²."]}, "run_times": {"this_property": ["The learned potential PET-OMat, first guess at the structure, which DFT may not use (24 atoms): 14 s on 4 vCPUs (AMD EPYC).", "The learned potential PET-OMat, screening and relaxations of candidate slabs, 3 runs (at most 96 atoms): from 89 s (1 face) to 2.1 min (5 faces) on 16 vCPUs (AMD EPYC), summing to 5.3 min.", "r²SCAN relaxation in a fixed cell, 5 runs (spin-polarised, cell with vacuum): from 5.5 min (48 atoms, 36 k-points, 6 steps) to 15 min (96 atoms, 16 k-points, 8 steps) on 16 vCPUs (AMD EPYC), summing to 47 min.", "r²SCAN single point, 8 runs (spin-polarised): from 77 s (24 atoms, 810 k-points) to 14 min (96 atoms, 30 k-points, cell with vacuum) on 16 vCPUs (AMD EPYC), summing to 55 min.", "Together these used 29 vCPU-hours.", "These runs were for 5 cuts of its faces together."]}}